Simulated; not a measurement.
{"reaction": "TiCp(NMe2)3 + H2 → TiCpH(NMe2)2 + HNMe2", "what": "Exchange of NMe2 in (cyclopentadienyl)tris(dimethylamido)titanium with H2, in the gas", "ligands": {"Cp": "cyclopentadienyl", "NMe2": "dimethylamido"}, "about": "Each species is calculated as one uncharged molecule in vacuum, in its lowest form found, whatever its form in a real solid, liquid or vapour. Molecules are chosen to fill series, and some have never been made.", "series": ["Exchange of NMe2 in TiCp(NMe2)3 with a co-reactant, in the gas"], "method": {"program": "The DFT code, in Gaussian basis sets, with all electrons and scalar relativity (X2C).", "structures": "Shapes, conformers and spins were searched with the learned potential OrbMol-v2. The lowest few of each spin were then relaxed in PBE0-D3(BJ), which also gave the harmonic vibrations. That used x2c-TZVPPall on C and H, and the energies' basis on other atoms.", "energies": "Single points on those structures, each with a search for lower electronic states, in x2c-TZVPPall (quadruple zeta from K on) with added diffuse functions, and with no counterpoise correction. Open shells are unrestricted, and so is a singlet where that lowers it. Each species has the spin that is lowest in ωB97M-V, which is the main method. ωB97M(2) is a double hybrid.", "CCSD(T)": "On restricted Hartree–Fock orbitals, in x2c-TZVPPall, plus MP2's change on going to x2c-QZVPPall with added diffuse functions. Hf to Hg instead have cc-pwCVTZ-PP and cc-pwCVQZ-PP, with core potentials. The valence is correlated, with any shells just under it, and the rest is frozen. It isn't extrapolated to a complete basis.", "thermal_terms": "An ideal gas at 1 bar, of rigid rotors with PBE0-D3(BJ)'s unscaled harmonic vibrations. The entropy of modes under about 100 cm⁻¹ is damped by Grimme's formula. Only one conformer counts, so entropies and free energies of floppy molecules are rough. All the methods share these terms, and the spin–orbit shift.", "charges_and_bond_orders": "Intrinsic charges and spin populations come from the DFT code's own form of intrinsic atomic orbitals, and bond orders are Wiberg–Mayer indices in similar orbitals.", "spin_orbit_coupling": "Only degenerate radicals' first-order lowering is counted, from their PBE0 orbitals, or for a free atom from the DFT code's built-in PBE atom."}, "check_against_measurements": "This reaction counts as unchecked, as the check had too few cases like it. On 30 measured exchange enthalpies (nearly all the mean, per ligand, of replacing all of a centre's halides, methyls or hydrides with HF or water), ωB97M-V is off by a mean of 5 kJ/mol (11%), and passes the marks that were set beforehand.", "check_of_the_search": "Of 139 random reactions that were searched again, with 2.5 times the effort and other random starts, 0 of 263 species and 2 of 32 saddles came out over 4 kJ/mol lower. The largest fall in a barrier was 41 kJ/mol (13%). The reaction enthalpies moved by a mean of 0.1 kJ/mol (0.04%). That leaves out 1 whose repeat hadn't ended.", "products_less_reactants": {"enthalpy_at_298_K_kJ_per_mol": {"ωB97M-V": 59.1, "PBE0-D3(BJ)": 62.7, "r²SCAN-D4": 76.6, "ωB97M(2)": 71.4, "CCSD(T)": 75.2}, "agreement": "The 5 values agree on its sign. They span 18 kJ/mol, or 30% of ωB97M-V's.", "its_parts_kJ_per_mol": {"ωB97M-V electronic energy": 46.3, "spin–orbit shift": 0.0, "PBE0-D3(BJ) zero-point energy": 19.9, "heating to 298 K": -7.1}, "PBE0-D3(BJ)_entropy_at_298_K_J_per_mol_K": 54, "ωB97M-V_Gibbs_energy_at_1_bar_kJ_per_mol": {"298 K": 43, "500 K": 31, "700 K": 21}, "D3(BJ)_dispersion's_part_of_PBE0's_value_kJ_per_mol": 21.7}, "barrier": {"path": "One step, in the reactant's spin, in which one molecule of the co-reactant binds to the centre, and passes a hydrogen to the leaving ligand's donor atom. No other mechanism was searched, and one may be faster.", "search": "It's the lowest found in 40 tries with the learned potential OrbMol-v2, refined in PBE0-D3(BJ). Only the potential's own saddle, which lies close by, was followed downhill to both sides.", "check_against_measurements": "This kind of step is unchecked, as the check had no such case. A check on 9 measured activation energies (of β-hydride elimination from alkyls of B, Al and Ga, and of the decay of SiH4, Si2H6 and GeH4) missed its marks, as only 5 gave a saddle in PBE0. With ωB97M-V added for such saddles, 9 of the same cases give one, and ωB97M-V is off by a mean of 10 kJ/mol (6.3%), and most on Si2H6, whose saddle lies under its products. Its changes between like molecules are 83% off, and too few are clear for a verdict.", "from_the_separate_reactants_to_the_saddle_without_tunnelling": {"enthalpy_at_298_K_kJ_per_mol": {"ωB97M-V": 124.6, "PBE0-D3(BJ)": 111.1, "r²SCAN-D4": 110.9, "ωB97M(2)": 123.5, "CCSD(T)": 125.6}, "agreement": "The 5 values agree on its sign. They span 15 kJ/mol, or 12% of ωB97M-V's.", "its_parts_kJ_per_mol": {"ωB97M-V electronic energy": 121.3, "spin–orbit shift": 0.0, "PBE0-D3(BJ) zero-point energy": 12.2, "heating to 298 K": -9.0}, "PBE0-D3(BJ)_entropy_at_298_K_J_per_mol_K": -138, "ωB97M-V_Gibbs_energy_at_1_bar_kJ_per_mol": {"298 K": 166, "500 K": 194, "700 K": 222}, "D3(BJ)_dispersion's_part_of_PBE0's_value_kJ_per_mol": -11.1}, "saddle_in_PBE0-D3(BJ)": {"imaginary_wavenumber_cm⁻¹": 1115, "breaking": [{"bond": "H–H", "length_Å": 0.968, "order": 0.49}, {"bond": "Ti–N", "length_Å": 2.164, "order": 0.49}], "forming": [{"bond": "N–H", "length_Å": 1.378, "order": 0.33}, {"bond": "Ti–H", "length_Å": 2.005, "order": 0.24}], "moving_hydrogen's_intrinsic_charge_e": 0.14, "centre's_intrinsic_charge_e": 1.25, "atoms_Å": "Ti 0.000 0.000 0.000; C -2.126 -1.007 0.032; C -1.584 -1.215 1.319; C -1.429 0.040 1.931; C -1.875 1.026 1.024; C -2.314 0.377 -0.144; H -2.336 -1.765 -0.706; H -1.297 -2.162 1.747; H -1.012 0.213 2.909; H -1.855 2.092 1.185; H -2.693 0.857 -1.032; C -0.347 2.025 -2.120; N 0.059 0.677 -1.821; C 0.041 -0.113 -3.024; H -0.408 2.626 -1.213; H 0.362 2.518 -2.801; H -1.331 2.051 -2.618; H 0.335 -1.140 -2.819; H 0.723 0.302 -3.781; H -0.961 -0.132 -3.485; C 2.115 -1.577 -0.772; N 0.707 -1.706 -0.479; C 0.322 -3.085 -0.452; H 2.427 -0.529 -0.785; H 2.359 -1.993 -1.759; H 2.730 -2.092 -0.021; H 0.547 -3.577 -1.409; H -0.743 -3.203 -0.264; H 0.867 -3.640 0.327; C 2.139 2.316 -0.260; N 1.112 1.760 0.588; C 0.828 2.634 1.697; H 2.338 1.659 -1.107; H 3.077 2.474 0.293; H 1.844 3.290 -0.675; H 0.209 3.496 1.405; H 1.751 3.038 2.139; H 0.299 2.099 2.488; H 1.241 -0.325 1.542; H 1.409 0.573 1.221"}}, "rates": {"method": "Transition-state theory for this one path, with no tunnelling or recrossing, for a free precursor molecule in 100 Pa of the co-reactant. It's capped where the step or its reverse would outrun the collisions of hard spheres 5 Å across. It's the forward rate alone, in the high-pressure limit, so a small molecule at a reactor's pressure can be far slower, and a surface far faster. The rates aren't checked against measurements, and an error of 10 kJ/mol changes one 8-fold at 300 °C. The methods share their entropies, whose error can be tenfold too, and isn't in the spread.", "200 °C": {"log10_of_the_rate_per_s": {"ωB97M-V": -11.0, "PBE0-D3(BJ)": -9.5, "r²SCAN-D4": -9.5, "ωB97M(2)": -10.9, "CCSD(T)": -11.1}, "spread_across_methods_in_powers_of_ten": 1.6, "in_ωB97M-V": {"set_by": "the saddle", "ΔH_kJ_per_mol": 122, "log10_of_the_prefactor_of_exp(−ΔH/RT)_per_s": 2.5}}, "300 °C": {"log10_of_the_rate_per_s": {"ωB97M-V": -8.5, "PBE0-D3(BJ)": -7.3, "r²SCAN-D4": -7.3, "ωB97M(2)": -8.4, "CCSD(T)": -8.6}, "spread_across_methods_in_powers_of_ten": 1.3, "in_ωB97M-V": {"set_by": "the saddle", "ΔH_kJ_per_mol": 121, "log10_of_the_prefactor_of_exp(−ΔH/RT)_per_s": 2.5}}, "400 °C": {"log10_of_the_rate_per_s": {"ωB97M-V": -6.8, "PBE0-D3(BJ)": -5.7, "r²SCAN-D4": -5.7, "ωB97M(2)": -6.7, "CCSD(T)": -6.9}, "spread_across_methods_in_powers_of_ten": 1.1, "in_ωB97M-V": {"set_by": "the saddle", "ΔH_kJ_per_mol": 120, "log10_of_the_prefactor_of_exp(−ΔH/RT)_per_s": 2.5}}}, "species": [{"species": "TiCp(NMe2)3", "name": "(cyclopentadienyl)tris(dimethylamido)titanium", "formula": "C11H23N3Ti", "spin": "singlet", "starts_relaxed": {"by the learned potential": 32, "by DFT, until clearly higher": 1}, "in_PBE0-D3(BJ)": {"bonds_to_the_centre": [{"ligand": "Cp", "count": 1, "binds": "by 5 of its 5 possible donor atoms", "distances_Å": {"Ti–C": [2.398, 2.406, 2.423, 2.423, 2.426]}, "sum_of_those_bonds'_orders": 0.98, "ligand's_intrinsic_charge_e": -0.41}, {"ligand": "NMe2", "count": 3, "distances_Å": {"Ti–N": 1.914}, "bond_order": 1.0, "relaxed_force_constant_N_per_m": 287, "ligand's_intrinsic_charge_e": -0.29}], "angles_degrees": {"Cp–Ti–N": [114, 116, 118], "N–Ti–N": [100, 101, 104]}, "centre's_charge_e": {"intrinsic": 1.3, "Bader": 2.04}, "dipole_moment_D": 0.3, "highest_filled_level_eV": -5.57, "orbital_gap_eV": 4.82, "zero_point_energy_kJ_per_mol": 867.5, "entropy_at_298_K_J_per_mol_K": 587, "strongest_harmonic_infrared_bands_[cm⁻¹,km/mol]": [[996, 369], [1279, 119], [2957, 392], [2966, 429], [2997, 217]], "atoms_Å": "Ti 0.000 0.000 0.000; C -2.098 -1.145 0.419; C -1.461 -0.974 1.669; C -1.380 0.403 1.929; C -1.965 1.088 0.841; C -2.418 0.129 -0.084; H -2.305 -2.081 -0.074; H -1.076 -1.761 2.299; H -0.929 0.864 2.794; H -2.033 2.160 0.737; H -2.892 0.331 -1.031; C -0.766 1.635 -2.371; N -0.024 0.522 -1.841; C 0.642 -0.191 -2.903; H -1.235 2.218 -1.578; H -0.108 2.316 -2.930; H -1.553 1.309 -3.068; H 1.196 -1.043 -2.513; H 1.346 0.462 -3.440; H -0.078 -0.566 -3.646; C 2.423 -1.590 -0.171; N 0.988 -1.649 0.016; C 0.595 -3.023 0.190; H 2.760 -0.564 -0.307; H 2.730 -2.172 -1.054; H 2.955 -2.019 0.691; H 0.855 -3.623 -0.694; H -0.474 -3.124 0.352; H 1.114 -3.481 1.046; C 1.817 2.413 0.051; N 1.304 1.229 0.683; C 1.785 1.104 2.034; H 1.484 2.471 -0.984; H 2.918 2.420 0.056; H 1.495 3.330 0.569; H 1.441 1.927 2.680; H 2.884 1.112 2.061; H 1.458 0.164 2.482"}}, {"species": "H2", "name": "hydrogen", "formula": "H2", "smiles": "[H][H]", "spin": "singlet"}, {"species": "TiCpH(NMe2)2", "name": "(cyclopentadienyl)bis(dimethylamido)hydridotitanium", "formula": "C9H18N2Ti", "spin": "singlet", "starts_relaxed": {"by the learned potential": 32, "by DFT, until clearly higher": 1}, "in_PBE0-D3(BJ)": {"bonds_to_the_centre": [{"ligand": "Cp", "count": 1, "binds": "by 5 of its 5 possible donor atoms", "distances_Å": {"Ti–C": [2.349, 2.359, 2.377, 2.392, 2.393]}, "sum_of_those_bonds'_orders": 1.1, "ligand's_intrinsic_charge_e": -0.35}, {"ligand": "H", "count": 1, "distances_Å": {"Ti–H": 1.713}, "bond_order": 0.79, "relaxed_force_constant_N_per_m": 158, "ligand's_intrinsic_charge_e": -0.31}, {"ligand": "NMe2", "count": 1, "distances_Å": {"Ti–N": 1.907}, "bond_order": 1.0, "relaxed_force_constant_N_per_m": 295, "ligand's_intrinsic_charge_e": -0.28}, {"ligand": "NMe2", "count": 1, "distances_Å": {"Ti–N": 1.883}, "bond_order": 1.04, "relaxed_force_constant_N_per_m": 316, "ligand's_intrinsic_charge_e": -0.24}], "angles_degrees": {"Cp–Ti–H": [105], "Cp–Ti–N": [114, 122], "H–Ti–N": [101, 105], "N–Ti–N": [107]}, "centre's_charge_e": {"intrinsic": 1.18, "Bader": 1.94}, "dipole_moment_D": 1.6, "highest_filled_level_eV": -6.07, "orbital_gap_eV": 5.15, "zero_point_energy_kJ_per_mol": 670.7, "entropy_at_298_K_J_per_mol_K": 500, "strongest_harmonic_infrared_bands_[cm⁻¹,km/mol]": [[972, 128], [1002, 132], [1673, 262], [2971, 304], [2980, 142]], "atoms_Å": "Ti 0.000 0.000 0.000; C -2.074 1.077 0.433; C -1.131 2.067 0.112; C -0.141 2.060 1.120; C -0.496 1.083 2.075; C -1.678 0.460 1.642; H -2.934 0.801 -0.158; H -1.139 2.696 -0.764; H 0.729 2.697 1.150; H 0.072 0.817 2.952; H -2.191 -0.350 2.134; H -0.823 -1.491 0.184; C -0.997 0.253 -2.757; N 0.151 0.109 -1.898; C 1.376 0.209 -2.650; H -1.007 1.230 -3.264; H -1.002 -0.520 -3.537; H -1.926 0.148 -2.196; H 1.447 -0.585 -3.407; H 1.437 1.169 -3.184; H 2.244 0.139 -1.996; C 2.189 -1.554 0.095; N 1.728 -0.311 0.681; C 2.659 0.220 1.631; H 2.345 -2.325 0.860; H 3.133 -1.416 -0.450; H 1.449 -1.952 -0.610; H 2.832 -0.479 2.461; H 3.635 0.411 1.163; H 2.299 1.160 2.047"}}, {"species": "HNMe2", "name": "dimethylamine", "formula": "C2H7N", "smiles": "CNC", "spin": "singlet"}], "run_times": ["search over shapes, conformers and spins, with the learned potential OrbMol-v2, 4 runs (2 to 38 atoms): 10 to 323 s each on 4 vCPUs (AMD EPYC).", "PBE0-D3(BJ) relaxations and vibrations, in the DFT code, 2 runs (30 to 38 atoms): 193 to 361 s each on 16 vCPUs (AMD EPYC).", "single points in four functionals, with PBE0's charges and bond orders, in the DFT code, 3 runs (30 to 40 atoms): 133 to 334 s each on 16 vCPUs (AMD EPYC).", "PBE0-D3(BJ) relaxations and vibrations, in the DFT code, 2 runs (2 to 10 atoms): 3 to 17 s each on 4 vCPUs (AMD EPYC).", "single points in four functionals, with PBE0's charges and bond orders, in the DFT code, 2 runs (2 to 10 atoms): 10 to 28 s each on 4 vCPUs (AMD EPYC).", "CCSD(T) in a triple-zeta basis, and MP2 in a quadruple-zeta one, in the DFT code, 3 runs (30 to 40 atoms): 62 to 146 s each on one H200.", "CCSD(T) in a triple-zeta basis, and MP2 in a quadruple-zeta one, in the DFT code (2 atoms): 3 s on 4 vCPUs (AMD EPYC).", "CCSD(T) in a triple-zeta basis, and MP2 in a quadruple-zeta one, in the DFT code (10 atoms): 11 s on 8 vCPUs (AMD EPYC).", "search for the saddle point, with the learned potential OrbMol-v2 (40 atoms): 2,774 s on 4 vCPUs (AMD EPYC).", "PBE0-D3(BJ) saddle search and vibrations, in the DFT code (40 atoms): 266 s on 16 vCPUs (AMD EPYC)."]}